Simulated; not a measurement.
{"formula": "ZrZnAl", "space_group": "Imma", "property": "magnetic moments under pressure", "method": {"name": "r²SCAN, from cells of slightly less and more volume with the shape and atoms relaxed, at 0 K", "program": "dft", "known_error": "In our tests of r²SCAN on three strongly magnetic metals, the net moment's fall with pressure was within 12% of the measured one in two of them, but three times too small in YFe₂, and in 29 crystals whose d ln m/d ln V was 1 or more, another meta-GGA found no magnetic order in half, and typically differed by a factor of two in the rest."}, "caution": "The crystal's structure or ground state is in some doubt; see the notes after the results.", "values": {"log_moment_slope_with_log_volume": 1.86, "hydrostatic_bulk_modulus_GPa": 117}, "structure": {"cell": {"a": 5.199, "b": 5.308, "c": 7.405}, "sites": [["Zr", "4e", 0, 0.25, 0.6277], ["Zn", "4c", 0.25, 0.25, 0.25], ["Al", "4a", 0, 0, 0]], "relaxed_in": "r²SCAN", "starting_structure": "a guess, made by putting other elements into another crystal's structure, and relaxing or resizing it with learned potentials"}, "ground_state": {"method": "r²SCAN", "program": "dft", "energy_above_hull_meV_per_atom": 0, "magnetic_order": "antiferromagnetic", "kind_of_order_is_decided_in_this_method": false}, "notes_on_the_results": {"notes": ["With 2% less and more volume (steps of 0.02 in ln V), and the shape and atoms relaxed, in the same magnetic order, the pressure changes by +2.44 and −2.25 GPa, which is a bulk modulus of 117 GPa. Each 1% of volume changes a by 0.30%, b by 0.36% and c by 0.34%.", "The integral of the spin density's size, which is 0.21 μB per atom, changes by −3.85% when squeezed and by +3.58% when stretched, so d ln m/d ln V is 1.86.", "The remaining notes are on the crystal's structure and ground state.", "The magnetic order is undecided, since the lowest states are too close to rank with confidence. DFT often gives a metal weak moments that the real one lacks, so this one's may not be real.", "In its magnetic order, a distortion strains the crystal by up to 0.3% and shifts atoms by up to 0.01 Å, which is averaged out in the structure that is given."]}, "run_times": {"this_property": ["r²SCAN relaxation in a fixed cell, 7 runs (12 atoms, 500 k-points, spin-polarised): from 22 s (3 steps) to 49 s (2 steps) on 16 vCPUs (AMD EPYC), summing to 3.9 min."]}}